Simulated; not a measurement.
{"formula": "ErMn4Al8", "space_group": "I4/mmm", "property": "magnetic moments under pressure", "method": {"name": "r²SCAN, from cells of slightly less and more volume with the shape and atoms relaxed, at 0 K", "program": "our DFT code", "known_error": "In our tests of r²SCAN on three strongly magnetic metals, the net moment's fall with pressure was within 12% of the measured one in two of them, but three times too small in YFe₂, and in 29 crystals whose d ln m/d ln V was 1 or more, another meta-GGA found no magnetic order in half, and typically differed by a factor of two in the rest; none of those tests used our PAW files with 4f in the core."}, "notes": ["The remaining notes are on the crystal's structure and ground state.", "Er is calculated as trivalent, with its 4f electrons held in the core, so their moment and levels are left out. Its PAW file is pslibrary's, regenerated with an added f projector that was set by agreement with VASP.", "A non-collinear magnetic order, of which none was calculated, may be lower.", "r²SCAN can give a metal moments that are too large, or that the real one lacks, and can choose the wrong order."], "caution": "The crystal's structure or ground state is in some doubt; see the notes after the results.", "structure": {"cell": {"a": 8.864, "c": 5.077}, "sites": [["Er", "2a", 0, 0, 0], ["Mn", "8f", 0.25, 0.25, 0.25], ["Al", "8i", 0.3414, 0, 0], ["Al", "8j", 0.2795, 0.5, 0]], "relaxed_in": "r²SCAN", "starting_structure": "a calculated one from the Materials Project"}, "values": {"log_moment_slope_with_log_volume": 1.47, "hydrostatic_bulk_modulus_GPa": 97.0}, "ground_state": {"method": "r²SCAN", "program": "our DFT code", "energy_above_hull_meV_per_atom": 0, "magnetic_order_without_4f_moments": "antiferromagnetic"}, "notes_on_the_results": {"notes": ["With 2% less and more volume (steps of 0.02 in ln V), and the shape and atoms relaxed, in the same magnetic order, the pressure changes by +2.03 and −1.85 GPa, which is a bulk modulus of 97.0 GPa. Each 1% of volume changes a by 0.31% and c by 0.38%.", "The integral of the spin density's size, which is 1.00 μB per atom, changes by −2.99% when squeezed and by +2.90% when stretched, so d ln m/d ln V is 1.47.", "The remaining notes are on the crystal's structure and ground state.", "Against the structure on which the magnetic orders were first compared, the lowest one's relaxation strains the crystal by up to 2.4% and shifts atoms by up to 0.04 Å."]}, "run_times": {"this_property": ["Our DFT code, r²SCAN relaxation in a fixed cell, 5 runs (26 atoms, 250 k-points, spin-polarised): from 26 s (1 step) to 62 s (3 steps) on 16 vCPUs (AMD EPYC), summing to 3.9 min."]}}